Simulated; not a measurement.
{"formula": "C7H14ClN10O6Pr", "space_group": "P-1", "property": "Bader charges", "method": {"name": "r²SCAN+rVV10, with Bader's analysis of the density", "program": "our DFT code", "known_error": "In our tests on ten compounds of lanthanides with 4f in the core, our DFT code's charge on the lanthanide was 0.03 to 0.08 e higher than VASP's, and no other element's differed by more."}, "notes": ["Sites are numbered by element in the order of the structure's list, and are given only where an element's atoms differ by 0.05 e or more.", "A Bader charge is not an oxidation state: in a salt it's usually smaller, and in an alloy it also counts how the atoms share the space.", "Our own script averages the atoms' charges, and gives any maximum of the density on a bond between two like atoms of a non-metal or metalloid to those atoms.", "The remaining notes are on the crystal's structure and ground state.", "Pr is calculated as trivalent, with its 4f electrons held in the core, so their moment and levels are left out. Its PAW file is pslibrary's, regenerated with an added f projector that was set by agreement with VASP.", "Pr's filled 4f level can really lie above the anions' bands, and narrow the gap greatly.", "The gap in r²SCAN+rVV10 is usually too narrow, unless a real 4f level lies inside it."], "caution": "The crystal's structure or ground state is in some doubt; see the notes after the results.", "values": {"mean_charges_e": {"Pr": 2.35, "C": 1.13, "O": -1.27, "N": -0.63, "H": 0.32, "Cl": -0.76}, "charges_of_unlike_sites_e": {"C1": 1.78, "C2": 1.76, "C3": 0.33, "C4": 0.34, "C5": 0.43, "C6": 1.63, "C7": 1.62, "O1": -1.29, "O2": -1.28, "O3": -1.31, "O4": -1.3, "O5": -1.21, "O6": -1.26, "N1": -0.07, "N2": -0.07, "N3": -0.15, "N4": -0.88, "N5": -0.17, "N6": -0.89, "N7": -0.73, "N8": -0.72, "N9": -1.29, "N10": -1.32, "H1": 0.14, "H2": 0.64, "H3": 0.13, "H4": 0.63, "H5": 0.09, "H6": 0.07, "H7": 0.1, "H8": 0.05, "H9": 0.61, "H10": 0.03, "H11": 0.47, "H12": 0.52, "H13": 0.47, "H14": 0.5}, "mean_basin_volumes_Å3": {"Pr": 17.0, "C": 6.3, "O": 15.1, "N": 13.2, "H": 4.1, "Cl": 31.0}}, "structure": {"cell": {"a": 8.941, "b": 9.946, "c": 9.567, "alpha": 66.59, "beta": 72.77, "gamma": 86.95}, "sites": [["Pr", "2i", 0.1038, 0.0637, 0.1656], ["C", "2i", 0.0759, 0.7952, 0.5419], ["C", "2i", 0.1224, 0.7707, 0.0226], ["C", "2i", 0.1585, 0.6675, 0.6345], ["C", "2i", 0.2385, 0.6734, 0.0971], ["C", "2i", 0.3005, 0.0302, 0.5853], ["C", "2i", 0.3234, 0.5626, 0.4419], ["C", "2i", 0.3731, 0.5526, 0.909], ["O", "2i", -0.0202, 0.8543, 0.6209], ["O", "2i", 0.0855, 0.7503, 0.9157], ["O", "2i", 0.0684, 0.8688, 0.0722], ["O", "2i", 0.115, 0.8342, 0.3932], ["O", "2i", 0.1692, 0.069, 0.6883], ["O", "2i", 0.2838, 0.1278, 0.8915], ["N", "2i", 0.1136, 0.4318, 0.6276], ["N", "2i", 0.1922, 0.4224, 0.1309], ["N", "2i", 0.1842, 0.3595, 0.5452], ["N", "2i", 0.1998, 0.561, 0.5649], ["N", "2i", 0.241, 0.3452, 0.0484], ["N", "2i", 0.2752, 0.5539, 0.0466], ["N", "2i", 0.3139, 0.435, 0.4289], ["N", "2i", 0.3539, 0.42, 0.9098], ["N", "2i", 0.4376, 0.6711, 0.355], ["N", "2i", 0.468, 0.6663, 0.7909], ["H", "2i", 0.0845, 0.6108, 0.7564], ["H", "2i", 0.1567, 0.1761, 0.6289], ["H", "2i", 0.1856, 0.6272, 0.226], ["H", "2i", 0.2381, 0.1039, 0.8216], ["H", "2i", 0.2663, 0.7121, 0.6374], ["H", "2i", 0.2717, 0.0331, 0.4812], ["H", "2i", 0.3462, 0.7397, 0.0673], ["H", "2i", 0.3284, 0.9204, 0.6539], ["H", "2i", 0.3809, 0.0776, 0.8886], ["H", "2i", 0.4021, 0.107, 0.547], ["H", "2i", 0.407, 0.7755, 0.334], ["H", "2i", 0.447, 0.3607, 0.2913], ["H", "2i", 0.4978, 0.7501, 0.8153], ["H", "2i", 0.4798, 0.3422, 0.7377], ["Cl", "2i", 0.4219, 0.0409, 0.1806]], "relaxed_in": "r²SCAN+rVV10", "starting_structure": "a measured one from the Crystallography Open Database"}, "ground_state": {"method": "r²SCAN+rVV10", "program": "our DFT code", "energy_above_hull_meV_per_atom": 208, "magnetic_order_without_4f_moments": "none"}, "notes_on_the_results": {"notes": ["The remaining notes are on the crystal's structure and ground state.", "The crystal's relaxation moved far from the starting structure.", "Its volume ends 7% smaller and its cell's c ends 6% shorter than in the measured structure from which it began. The calculation leaves out thermal and zero-point expansion."]}, "run_times": {"this_property": ["Our DFT code, r²SCAN+rVV10 single point with Bader charges (78 atoms, 60 k-points): 67 s on 16 vCPUs (AMD EPYC)."]}}